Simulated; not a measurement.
{"formula": "Mn4ZnAlC2", "space_group": "P-6m2", "property": "optical response and colour of a metal", "method": {"name": "r²SCAN", "program": "dft", "known_error": "In our tests on 21 metals, its reflectance near 633 nm missed the measured one by 4 percentage points in the median, but by 19 to 28 in copper, TiN and AuAl₂, and in an earlier test by 38 in VN."}, "notes": ["The spectrum is that of independent particles, without local fields or spin–orbit coupling. The free electrons' damping isn't calculated, but taken as 0.1 eV. The transitions between bands are smeared by 0.1 eV, and their lifetimes, which would smooth peaks and dips, are left out.", "A reflectance is a flat surface's at normal incidence, and the colour is that of its mirror reflection in daylight. They and ε are means over polarisations. The film is free-standing and has that mean ε, and the sunlight is AM1.5G. The sphere is far smaller than the wavelength, and a value for a range is a mean over photon energy.", "These are the figures of the magnetic order that is given, and can change much with that order. The plasma energy and colour can be far off if the moments are false.", "The lowest plasmon is taken as the first energy at which ε₁ rises through zero with an ε₂ under 2, or under 5 if that zero is sharp. The strongest peak of energy loss can lie far higher. Over 8 eV ε₁ often grazes zero, so the plasmon can be many eV wide, and another zero could have counted. Its energy hasn't been tested against measurement.", "The remaining notes are on the crystal's structure and ground state.", "r²SCAN can give a metal moments that are too large, or that the real one lacks, and can choose the wrong order."], "values": {"unscreened_plasma_energy_of_free_electrons_eV": 2.36, "least_unscreened_plasma_energy_over_polarisations_eV": 2.23, "polarisation_of_plasmon_and_onset": "along c", "lowest_plasmon_eV": 14.11, "interband_onset_eV": null, "reflectance_percent": {"450 nm": 46, "550 nm": 51, "633 nm": 49, "650 nm": 50}, "permittivity_at_633_nm": {"ε1": 5.2, "ε2": 20}, "interband_ε2": {"0.5 eV": 29, "0.75 eV": 83, "1 eV": 37, "1.25 eV": 29, "1.5 eV": 22, "2 eV": 20, "3 eV": 14, "5 eV": 12}, "colour_CIELAB": {"L*": 76, "a*": -1, "b*": 4, "C*": 4}, "sunlight_absorbed_by_an_opaque_piece_percent": 45, "daylight_through_a_10_nm_film_percent": 23, "width_of_hyperbolic_range_eV": 0.0, "absorption_of_a_small_sphere_in_water_um2_per_um3": {"400 to 700 nm": 14, "700 to 1350 nm": 5.3}, "mean_interband_ε2_from_800_to_2500_nm": 42}, "structure": {"cell": {"a": 2.874, "c": 12.755}, "sites": [["Mn", "2g", 0, 0, 0.335], ["Mn", "2h", "1/3", "2/3", 0.166], ["Zn", "1a", 0, 0, 0], ["Al", "1d", "1/3", "2/3", 0.5], ["C", "2i", "2/3", "1/3", 0.2496]], "relaxed_in": "r²SCAN", "starting_structure": "a calculated one, made by putting other elements into a structure from the Materials Project or the Crystallography Open Database and relaxing it with the learned potential PET-OMat"}, "ground_state": {"method": "r²SCAN", "program": "dft", "energy_above_hull_meV_per_atom": 11, "magnetic_order": "antiferromagnetic"}, "notes_on_the_results": {"notes": ["The free electrons' plasma energy is 2.36 eV (2.2 across c and 2.6 along c). The plasmon is given for light polarised along c, where the crystal conducts best. That polarisation's ε₁ first rises through zero at 0.29 eV, but with an ε₂ of 43 that is too damped to count as a plasmon. The lowest zero that is sharp, or has little loss, is the plasmon at 14.11 eV.", "Up to 8 eV, the mean ε₂ of the transitions between bands has local peaks of 86 at 0.8 eV and 15 at 4.3 eV. For light polarised along c, the ε₂ of the transitions between bands is already over 1 at 0.3 eV, the lowest energy that is looked at, so no onset is given. A clear window, in which it stays under 1 just above the plasmon, is looked for only where the plasmon lies under 5 eV.", "At 633 nm, depending on the polarisation, it reflects 52% across c and 44% along c, a contrast of 8 points.", "Between 0.5 and 5 eV, a small sphere of it in water absorbs with its most prominent peak at 3.72 eV, where its cross-section for each volume is 27 μm² per μm³ and ε is 2.4 + 12i for the polarisation that absorbs most. By 5 eV that cross-section has risen further, to 44. The sphere's plasmon needs ε₁ near −3.5 and a small ε₂.", "From 2.17 eV to 2.65 eV, ε₁ is negative for one polarisation and positive for another, and that is the widest of several such stretches. But to count as hyperbolic it has to be larger in size than ε₂ in both, and no such range is 0.05 eV wide. Within that stretch it comes nearest at 2.24 eV, where ε is −1.3 + 21i across c and 5.3 + 14i along c."]}, "run_times": {"this_property": ["r²SCAN single point with independent-particle optics (8 atoms, 1,156 k-points, 93 bands, k·p interpolation between the k-points, spin-polarised): 77 s on 16 vCPUs (AMD EPYC)."]}}